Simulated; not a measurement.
{"formula": "CsRbHfCl6", "space_group": "P-31c", "property": "band gap", "method": {"name": "HSE06, without phonons or spin–orbit coupling, but for the values that name the coupling", "program": "dft"}, "notes": ["The change that spin–orbit coupling makes to the gap is from HSE06 made self-consistent with it."], "values": {"band_gap_eV": 5.66, "gap_type": "direct", "valence_top_at": "Γ", "conduction_bottom_at": "Γ", "least_direct_gap_eV": 5.66, "band_gap_with_spin_orbit_eV": 5.59, "least_direct_gap_with_spin_orbit_eV": 5.59}, "structure": {"cell": {"a": 7.945, "c": 11.62}, "sites": [["Cs", "2b", 0, 0, 0], ["Rb", "2c", "1/3", "2/3", 0.25], ["Hf", "2d", "2/3", "1/3", 0.25], ["Cl", "12i", 0.077, 0.4174, 0.6285]], "relaxed_in": "r²SCAN+rVV10", "starting_structure": "a calculated one from the Alexandria database"}, "ground_state": {"method": "r²SCAN+rVV10", "program": "dft", "energy_above_hull_meV_per_atom": 93, "band_gap_eV": 4.72, "band_gap_with_spin_orbit_eV": 4.63, "magnetic_order": "none"}, "notes_on_the_results": {"on_the_method": {"known_error": "In our tests on ten ionic halides to which it gave 4 to 6 eV, HSE06 was 1.1 to 2.6 eV narrower than the measured band gap."}}, "run_times": {"this_property": ["HSE06 single point with band energies (18 atoms, 12 k-points, bands at 4 k-points): 36 s on 16 vCPUs (AMD EPYC).", "HSE06 single point (18 atoms, 12 k-points): 13 s on 16 vCPUs (Intel Xeon).", "HSE06+SOC single point (18 atoms, 12 k-points): 78 s on 32 vCPUs (Intel Xeon).", "Together these used 55 vCPU-minutes."]}}